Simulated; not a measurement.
{"formula": "Ba4Ti3O10", "space_group": "Fmm2", "property": "point defect", "of": {"defect": "La on Ba's site", "site": ["Ba", "8c", 0, 0.0677, 0]}, "method": {"name": "r²SCAN supercell at one k-point, searched from several starting structures in PBEsol, relaxed in VASP, given its energies by single points in our DFT code, corrected for its size, and set against HSE06's band edges", "program": "VASP 6.6.1 for the supercells' structures, with our DFT code for their energies, our DFT code for the band edges and the permittivity, and pydefect 0.10.1 for the correction", "known_error": "Twenty donors' levels were 0.15 eV from measured ones on average, but the seven deeper than 0.1 eV were 0.4 off and the worst 1.4; formation energies were 0.5 eV off for Schottky and Frenkel pairs, nearly all in halides, and a like calculation of neutral oxygen vacancies was 0.8 eV off. All those tests but the oxygen vacancies' had VASP's energies for the supercells, and not our DFT code's. The cells weren't relaxed again in our DFT code, which would usually change the energies only slightly."}, "notes": ["Charges from +1 to −1 were calculated, in a supercell of 85 atoms whose images lie 9.0 Å apart. There, at one mean-value k-point, away from Γ, VASP relaxed eleven defect structures with PBEsol, and then, with r²SCAN, the best at each charge that the defect held. A relaxation stops, often at its first step in the second functional, once it is predicted to gain under 4 meV more in the first or 8 meV in the second, and that gain is counted. One that runs out of steps may have up to 50 meV left. The size correction (after Kumagai and Oba) uses a static permittivity of 29 to 44 by axis. Of two sites it is on the one that is lowest at a charge of +1, by 0.24 eV in PBEsol. Its other charges were started only there, and on another site its levels may differ.", "Only the nearest neighbours are listed, so longer bonds may be left out. In such a compound of Ti, HSE06's gap may be too wide as well as too narrow, and the levels' depths err with it. The edges' error also passes into the formation energies of charged states, and of those with a shallow or localised carrier.", "The remaining notes are on the crystal's structure and ground state.", "The gap in r²SCAN is typically 20 to 30% too narrow, by our tests."], "caution": "Some of these results are doubtful; see the notes after them.", "values": {"host_band_gap_eV": 3.84, "stable_charges": [1, 0], "further_charges_may_be_stable": true, "transition_levels": [{"charges": "+1/0", "above_valence_band_eV": null, "below_conduction_band_eV": null}], "formation_energy_with_fermi_level_at_valence_band_top_eV": {"+1": -3.39, "0": null}, "formation_energy_with_fermi_level_in_mid_gap_eV": -1.47, "growth_for_these_energies": {"favours_the_defect": "most", "chemical_potentials_from_elements_at_0_K_eV": {"La": -2.65, "Ba": -1.59}, "in_equilibrium_with": ["solid BaTiO₃ from the Materials Project", "solid Ba₄LaTi₅O₁₅ (structure by analogy)"]}, "unpaired_electrons": {"+1": 0, "0": 1}}, "structure": {"cell": {"a": 5.701, "b": 29.168, "c": 5.722}, "sites": [["Ba", "8c", 0, 0.0677, 0], ["Ba", "8c", 0, 0.2016, 0.0016], ["Ti", "4a", 0, 0, 0.4855], ["Ti", "8c", 0, 0.1374, 0.4879], ["O", "8c", 0, 0.068, 0.5158], ["O", "8c", 0, 0.2036, 0.5152], ["O", "8d", 0.244, 0, 0.2691], ["O", "16e", 0.2446, 0.1369, 0.2669]], "relaxed_in": "r²SCAN", "starting_structure": "a calculated one from the Materials Project"}, "ground_state": {"method": "r²SCAN", "program": "our DFT code", "energy_above_hull_meV_per_atom": 3, "magnetic_order": "none"}, "notes_on_the_results": {"notes": ["Aligned by the mean electrostatic potential, HSE06's valence-band top lies 0.72 eV below r²SCAN's, and its conduction-band bottom 0.43 eV above r²SCAN's, whose gap is 2.69 eV with the supercell's settings. Unless it is said below, a deep level stays put while those edges move, so its depth changes by that edge's shift.", "The formation energies and levels are from single points in our DFT code with r²SCAN, at the same k-point, on the structures that VASP relaxed: the perfect cell's and the defect's at charges of +1 and 0, and also as the trapped electron distorts it. The elements' energies are our DFT code's too, as the chemical potentials are. The structures, the spins, the orbitals that decide which states count and the relaxation that follows a capture are VASP's. So are r²SCAN's own gap and band edges above.", "It isn't known whether the defect can turn negative.", "At a charge of +1, it has 12 O at 2.53 to 3.02 Å, where Ba had 12 O at 2.77 to 2.95 Å. At a charge of 0 the defect has the localised electron. 35% of its orbital is on one Ti, with 57% in all on four more Ti nearby. The first Ti's 6 bonds to O, of 1.89 to 2.18 Å, change by between −0.09 and +0.13 Å.", "These energies put the crystal 3 meV per atom above its competing phases of other formulas, which is within the functional's error, so it is taken as level with them, which narrows the chemical potentials' range or fixes them.", "The following capture's numbers are only for information, and aren't settled, since the energy of one of its two charges isn't. At a charge of 0 the defect can capture a hole from the valence-band top, which frees 3.48 eV. The atoms then move, by 2.4 amu^½ Å in mass-weighted distance, and give 0.84 eV to phonons, so the emission peaks at 2.64 eV. Of that relaxation, 0.32 eV is the correction for the cell's size, mostly for the ions' polarisation beyond it. The motion and its forces are only those within the cell. By the forces that set off that motion, the phonons' mean energy is 63 meV, and so the Huang–Rhys factor is 13. That makes the band 0.54 eV wide at half its height in the cold, and 0.59 eV at 300 K. The two states' parabolas cross 2.1 eV up, which is the classical barrier to capture without light. Any error in HSE06's gap passes into these energies.", "Where La has a partly filled d or f shell, its levels are less sure, since r²SCAN misplaces such a shell. At a charge of −1 the extra electrons spread widely from each of the search's usual starting structures that settled in PBEsol, whose conduction band lies too low. So four distorted starting structures were relaxed again at a k-point where that band lies 0.20 eV higher. None gave a settled structure with those electrons localised in the gap. A DX centre isn't ruled out.", "At a charge of 0 the electron is loosely trapped. In our tests such ones came out up to 1.1 eV deeper than in HSE06, so that charge's energy and levels aren't settled.", "These numbers aren't settled, and are only for information. With the Fermi level at the valence-band top, the formation energy came out at 0.09 eV at a charge of 0. A localised carrier's energy is from an orbital of the distorted cell without it, and moves with its band edge from r²SCAN to HSE06. Counted from the valence-band top, the runs put the level (+1/0) at 3.48 eV.", "O₂ is taken as no richer than at 1000 K and 1 bar, and all else is at 0 K. With the Fermi level less than 3.39 eV above the valence-band top its energy is below zero, so it would form until it had pushed the Fermi level back."]}, "run_times": {"this_property": ["Our DFT code, r²SCAN single point, 5 runs: from 17 s (17 atoms, 40 k-points) to 2.8 min (85 atoms, 1 k-point, spin-polarised) on 4 vCPUs, summing to 5.2 min.", "Our DFT code, HSE06 single point with band energies (17 atoms, 49 k-points, bands at 4 k-points): 2.2 min on 16 vCPUs (AMD EPYC).", "Our DFT code, r²SCAN single point with band energies, 2 runs (17 atoms, 81 k-points): 24 s (bands at 4 k-points) and 32 s (bands at 15 k-points) on 4 vCPUs.", "Our DFT code, r²SCAN DFPT Γ-point phonons, permittivity and Born charges with their ground state (17 atoms, 60 k-points, further k-points of its own for the field's response): 45 s on 16 vCPUs (AMD EPYC).", "pydefect, finite-size charge corrections, 16 runs: 2 to 8 s each on 4 vCPUs (AMD EPYC), summing to 48 s.", "Its runs, timed or not, include those on the perfect crystal, and any on an element, but not those behind its hull of competing phases."]}}